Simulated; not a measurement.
{"series": "dissociative adsorption, as the site's atoms change (reaction: GaCl₃(g) → GaCl₂* + Cl*; crystal: Ge; face: (001)-2×1; cover of the other sites: H; site: the two atoms of one dimer)", "what_changes": "the site's atoms", "about": "These values are gathered from the members' own records, and the series may have further members that aren't given here. A pair of members is compared in the methods that have both. The methods disagree on it if two put it in opposite orders, each by more than any stated margin, and it's otherwise too close to tell if one is within that margin. Signs are counted likewise. A percentage is null where the mean size is within the margin. Agreement between methods doesn't show that they're right.", "quantities": [{"quantity": "the reaction energy, in eV", "methods_and_checks": ["Plane-wave PAW DFT on slabs in the DFT code, with no zero-point terms. A learned potential proposed the structures, r²SCAN+rVV10 converged them, and any other method is a single point on those. This sort of step missed our check against measurements. Against 3 measured activation energies of hydrides' and HCl's sticking on Si(001) and Ge(001), with zero-point terms added and the lowest of our mechanisms for each, r²SCAN+rVV10 was off by 0.33 eV on average (98% of their mean size), and too low in each. On the same structures the error was 0.26 eV (77%) in HSE06-D3(BJ), 0.21 eV (62%) in rev-vdW-DF2, 0.19 eV (57%) in RPBE. An apparent activation energy of sticking is only a rough measure of the saddle's energy from the gas. RPBE has no dispersion term, so can put a state that dispersion binds, as it does a large adsorbed molecule, far too high. The methods' agreement is therefore also counted without it. A value “on a cluster” is a hybrid's on the slab, corrected to the named method on a cluster that is cut from it, and so isn't independent of that hybrid's."], "members": [{"member": "at the two atoms of one dimer (bare Ge and bare Ge)", "r²SCAN+rVV10": -2.1, "HSE06-D3(BJ)": -2.28, "rev-vdW-DF2": -1.81, "RPBE": -1.21}, {"member": "at the two atoms of one dimer (bare Ge and bare Sn)", "note": "Its own record lists a doubt. Its reaction energy is for the product in which GaCl₂ goes to the Ge atom and Cl to the Sn atom, and its other values are for a path on which GaCl₂ goes to the Sn atom and Cl to the Ge atom.", "r²SCAN+rVV10": -1.99, "HSE06-D3(BJ)": -2.16, "rev-vdW-DF2": -1.65, "RPBE": -0.98}], "agreement": {"margin": 0.03, "all methods but RPBE": {"on_each_member's_sign": {"agree": 2, "disagree": 0}, "on_each_pair's_order": {"agree": 1, "disagree": 0}}, "all methods": {"on_each_member's_sign": {"agree": 2, "disagree": 0}, "on_each_pair's_order": {"agree": 1, "disagree": 0}}, "HSE06-D3(BJ) against r²SCAN+rVV10": {"on_each_member's_sign": {"agree": 2, "disagree": 0}, "on_each_pair's_order": {"agree": 1, "disagree": 0}, "mean_difference": -0.175, "mean_absolute_difference_as_percent_of_the_mean_size": 8.6, "mean_absolute_difference_in_changes_between_members_as_percent_of_their_mean_size": 9.1}, "rev-vdW-DF2 against r²SCAN+rVV10": {"on_each_member's_sign": {"agree": 2, "disagree": 0}, "on_each_pair's_order": {"agree": 1, "disagree": 0}, "mean_difference": 0.315, "mean_absolute_difference_as_percent_of_the_mean_size": 15.4, "mean_absolute_difference_in_changes_between_members_as_percent_of_their_mean_size": 45.5}, "RPBE against r²SCAN+rVV10": {"on_each_member's_sign": {"agree": 2, "disagree": 0}, "on_each_pair's_order": {"agree": 1, "disagree": 0}, "mean_difference": 0.95, "mean_absolute_difference_as_percent_of_the_mean_size": 46.5, "mean_absolute_difference_in_changes_between_members_as_percent_of_their_mean_size": 109.1}}}]}